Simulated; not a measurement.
{"formula": "Pd5HgSe", "space_group": "P4/mmm", "property": "surface energy and work function", "of": {"face": "(1 0 1)", "terminations": ["Pd, with Pd at 0.75 Å and Pd at 1.00 Å beneath it as cut", "Pd, with Pd at 0.25 Å and HgSe at 1.00 Å beneath it as cut"]}, "method": {"name": "r²SCAN on a slab", "program": "dft", "known_error": "In our r²SCAN tests, work functions were 0.2 eV too low on average and up to 0.7 (37 faces of 16 crystals), and five elements' mean surface energies within 21% of measurement; compounds' are untested."}, "notes": ["The surface stress is rough: in our test on one face of a metal, it went from 0.8 to 1.9 N/m with the mesh and the thickness.", "The cut breaks 27.3 Pd–Pd (2.86 to 3.04 Å), 12.1 Pd–Hg (2.86 Å) and 6.1 Pd–Se (2.53 Å) bonds per nm², for the two new faces together.", "The slab's two sides differ, so its energy and stress are their means, and any pair of numbers is in the order of the terminations.", "The slab is bare and stoichiometric. A learned potential (PET-OMat) chose its cut and starting positions, from which r²SCAN relaxed it, with its middle held. A reconstruction may have been missed, and no other thickness was tried.", "The values leave out spin–orbit coupling."], "structure": {"cell": {"a": 4.041, "c": 7.104}, "sites": [["Pd", "1a", 0, 0, 0], ["Pd", "4i", 0, 0.5, 0.2859], ["Hg", "1c", 0.5, 0.5, 0], ["Se", "1b", 0, 0, 0.5]], "relaxed_in": "r²SCAN", "starting_structure": "a calculated one from the Materials Project", "slab": {"atoms": 28, "thickness_A": 14.0, "surface_cell": {"a": 4.04, "b": 8.17, "gamma": 90.0}}}, "values": {"mean_surface_energy_J_per_m2": 1.14, "work_function_eV": [4.48, 4.63], "mean_tensile_surface_stress_averaged_over_directions_N_per_m": 0.4, "outer_atoms_move_out_from_slab_middle_A": [{"Pd": -0.25}, {"Pd": -0.2}]}, "ground_state": {"method": "r²SCAN", "program": "dft", "energy_above_hull_meV_per_atom": 0, "magnetic_order": "none"}, "notes_on_the_results": {"notes": ["Another cut of this face gives 1.13 J/m²."]}, "run_times": {"this_property": ["The learned potential PET-OMat, first guess at the structure, which DFT may not use (7 atoms): 10 s on 4 vCPUs (Intel Xeon).", "The learned potential PET-OMat, screening and relaxations of candidate slabs, 3 runs (at most 112 atoms): from 57 s (1 face) to 2.3 min (13 faces) on 16 vCPUs, summing to 4.2 min.", "r²SCAN relaxation in a fixed cell, 5 runs (cell with vacuum): from 16 s (28 atoms, 49 k-points, 4 steps) to 2.5 min (56 atoms, 25 k-points, 5 steps) on 16 vCPUs, summing to 6.7 min.", "r²SCAN single point, 8 runs: from 27 s (14 atoms, 10×10×10 k-mesh) to 1.7 min (28 atoms, 98 k-points, cell with vacuum) on 16 vCPUs, summing to 8.4 min.", "r²SCAN single point, 2 runs (7 atoms): 67 s (1,904 k-points) and 99 s (1,862 k-points) on 4 vCPUs (Intel Xeon).", "Together these used 5.3 vCPU-hours.", "These runs were for 5 cuts of its faces together."]}}